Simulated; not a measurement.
{"material": "amorphous SiO₂/largely crystalline HfO₂ with an oxide layer of 75% Ga and 25% La", "family": "dipole layers between amorphous silica and largely crystalline hafnia", "design": {"dopant": "Ga", "codopant": "La", "share": 25}, "added_cations_1e14_per_cm2": {"Ga": 5.44, "La": 1.81}, "method": "Learned potentials made this structure. NEP89 quenched the two films, and PET-MAD relaxed them, and then, with every mass set to 25 u, melted the middle of the stack at 5000 K, held it at 3200 K for 4.5 ps, cooled it to 1400 K in 9 ps and then to 100 K, and relaxed it. r²SCAN at 500 eV (PAW, Γ point, dipole correction) then relaxed it for up to 12 steps, towards 0.12 eV/Å. Atoms tagged 0 stayed where the potentials put them, and those tagged 2 moved as one body. The undoped stacks' and crystalline oxides' values were calculated beforehand in the DFT code, with the same PAW files. A threshold shift is the vacuum step of a blank, which is the same stack with a layer of HfO₂, less this stack's.", "check_against_measurements": "This method missed its check: for six elements, differences between mean shifts were 0.32 V off, where 0.25 was allowed and predicting no change gives 0.44. That supports a large change's direction, and not its size. The other quantities are unchecked. No measured shift was compared for Ga.", "limits": "There is no silicon channel, gate metal or fixed charge, and the layer was put at the interface by hand. The potentials have no explicit long-range electrostatics. PET-MAD's energies favour large dipoles more than r²SCAN's do, so it probably exaggerates differences between layers. The slab's free faces can set its gap. The melt's height is fixed by an assumed volume for each oxide, which the added thickness mostly repeats.", "note": "This is one small glass. Its step scatters from glass to glass by 0.6 to 1.2 V, depending on the layer, so only the mean of many is a prediction. A state's shares are as the DFT code divides it among the atoms, and another division would give other shares.", "zero_of_the_shifts": "The blank only adds HfO₂ to HfO₂, which should shift nothing, yet its vacuum step lies 0.26 ± 0.05 V from that of the stack with no layer, for an unknown cause. So the zero of these shifts is unsure by about that much, and those from the blank were mostly more negative than the measured ones. This layer's mean shift is negative from the blank and positive from the stack with no layer, so the calculation doesn't show which way it moves a threshold.", "threshold_shift_of_all_cells_V": {"mean": -0.151, "standard_error": 0.07, "cells": 128, "mean_from_the_stack_with_no_layer": 0.114}, "r2SCAN": {"vacuum_step_hafnia_less_silica_eV": -1.791, "slab_gap_eV": 3.551, "highest_filled_state_shares": {"O": 0.94, "Si": 0.03, "Hf": 0.0, "Ga": 0.02, "La": 0.01}, "lowest_empty_state_shares": {"O": 0.48, "Si": 0.01, "Hf": 0.35, "Ga": 0.14, "La": 0.01}, "threshold_shift_V": 1.057, "largest_force_left_eV_per_angstrom": 0.112, "dopants": {"Ga": {"effective_coordination_number": 4.09, "oxygen_bond_angstrom": 1.895, "share_of_its_oxygens_on_Si": 0.55, "share_of_its_oxygens_on_Hf": 0.45}, "La": {"effective_coordination_number": 6.51, "oxygen_bond_angstrom": 2.468, "share_of_its_oxygens_on_Si": 0.43, "share_of_its_oxygens_on_Hf": 0.64}}, "Si_O_Si_bridges": 42, "oxygens_on_one_Si": 13, "O_O_bonds": 0}, "structure_from_the_learned_potentials": {"cell_angstrom": [10.5, 10.5, 29.0], "elements": "O O Si O O O O O O O Si O O O Si Si O O Si Si O O Si Si O O Si O Si Si O Si Si Si Si Si O Si Si O Si O Si O O O O O Si O O O O O O Si O O O O O O O Si O O Si O O O O O O Hf Hf Hf O O O Hf O O O O O Hf O O O Hf Hf Hf O O O Hf O O O O O Hf O O O O O O O Hf O O O O Hf O Hf O O Hf Hf O O O Hf O O O O O Hf O Hf Hf Hf Hf O Hf O O O Hf O Hf O Ga O Ga Ga Ga O O O La O O O La Ga O O Ga O O", "tags": "10100010110100101111011010000011100011111111101011110000100000100001011122112221211122111112122221211212212122121111121221112222222111121112222111111111111111111111", "positions_angstrom": [[8.517, 8.887, 10.15], [10.096, 2.97, 6.204], [1.103, 10.115, 11.363], [10.276, 7.886, 8.327], [8.275, 9.634, 7.684], [0.673, 5.413, 7.446], [7.543, 3.559, 10.487], [6.567, 9.819, 5.539], [0.976, 6.194, 9.814], [4.824, 4.267, 12.991], [7.968, 6.648, 6.553], [6.54, 4.629, 14.8], [10.433, 0.871, 7.749], [6.603, 4.826, 8.545], [8.943, 6.13, 12.008], [10.237, 1.318, 6.194], [0.68, 5.428, 14.86], [1.182, 3.077, 16.063], [6.63, 0.86, 12.776], [1.355, 5.544, 11.212], [8.426, 7.992, 5.697], [1.44, 1.177, 11.737], [6.116, 5.344, 13.051], [3.906, 7.888, 8.103], [2.677, 6.441, 11.597], [9.047, 0.356, 5.57], [1.273, 0.52, 8.58], [5.052, 3.951, 6.723], [8.095, 9.594, 6.071], [8.754, 8.41, 8.636], [6.078, 5.57, 11.329], [3.37, 7.949, 11.247], [0.999, 2.405, 10.723], [2.573, 0.771, 6.04], [4.541, 2.48, 7.174], [5.128, 10.182, 6.204], [2.219, 9.04, 11.779], [0.937, 3.88, 14.615], [8.73, 9.129, 11.74], [8.626, 7.661, 12.451], [7.08, 5.097, 10.14], [5.684, 6.702, 13.873], [3.832, 3.867, 14.201], [1.501, 3.911, 11.078], [0.02, 5.775, 12.15], [2.347, 10.496, 7.475], [7.498, 5.694, 17.862], [4.578, 6.407, 7.954], [8.698, 2.714, 9.604], [9.854, 2.244, 10.658], [8.465, 5.929, 10.449], [7.617, 1.67, 8.989], [7.896, 7.128, 8.122], [5.435, 1.147, 6.886], [3.135, 2.264, 6.378], [9.962, 4.317, 7.166], [7.715, 10.23, 12.322], [4.354, 2.448, 8.781], [2.32, 7.533, 7.864], [6.473, 6.124, 6.196], [8.878, 5.3, 6.443], [1.109, 0.936, 5.359], [3.865, 8.249, 9.702], [0.96, 6.769, 8.34], [9.624, 3.639, 8.613], [4.681, 8.892, 7.089], [5.628, 5.337, 7.347], [1.649, 1.938, 9.3], [3.78, 10.468, 5.28], [10.216, 9.685, 12.051], [10.055, 3.096, 14.12], [0.978, 9.963, 9.744], [5.878, 5.605, 21.709], [7.133, 2.103, 23.291], [8.746, 4.052, 18.123], [8.605, 0.25, 18.033], [8.601, 5.607, 21.896], [5.879, 2.103, 21.709], [5.841, 0.354, 23.665], [3.653, 7.385, 18.261], [5.839, 7.36, 23.665], [2.386, 9.199, 18.302], [10.056, 5.567, 18.067], [1.905, 3.917, 19.404], [0.586, 3.855, 23.657], [9.717, 7.355, 22.184], [1.636, 8.358, 15.529], [10.162, 9.214, 18.054], [5.66, 0.123, 13.9], [5.891, 2.107, 19.619], [5.69, 1.262, 15.617], [7.135, 9.102, 23.291], [4.323, 2.601, 15.084], [3.353, 2.106, 21.905], [5.881, 9.1, 21.707], [9.716, 3.855, 22.183], [0.587, 0.354, 23.658], [9.751, 2.119, 18.077], [8.603, 9.104, 21.897], [7.214, 3.634, 19.338], [9.856, 0.323, 16.041], [4.465, 7.358, 22.195], [9.73, 7.503, 16.307], [8.282, 7.353, 23.714], [3.028, 3.855, 23.717], [10.003, 7.398, 19.949], [5.84, 3.857, 23.666], [4.794, 3.809, 20.093], [8.28, 3.855, 23.709], [1.878, 9.104, 23.29], [9.908, 3.884, 20.019], [0.586, 7.355, 23.658], [4.929, 9.052, 18.272], [4.576, 7.439, 16.309], [6.07, 5.524, 19.527], [4.236, 0.017, 16.154], [0.679, 2.206, 19.586], [0.629, 5.599, 21.701], [7.312, 7.244, 19.814], [1.879, 5.603, 23.289], [7.134, 5.605, 23.29], [2.093, 7.262, 19.854], [4.617, 0.444, 20.037], [4.718, 5.559, 18.067], [9.716, 0.356, 22.185], [3.351, 9.108, 21.905], [3.027, 0.356, 23.72], [3.352, 5.607, 21.903], [0.626, 2.103, 21.703], [8.282, 0.354, 23.712], [4.467, 0.356, 22.196], [4.928, 1.984, 17.815], [8.77, 7.296, 18.215], [3.728, 0.218, 18.109], [6.311, 8.999, 19.636], [4.467, 3.857, 22.194], [2.027, 6.135, 17.57], [0.938, 5.635, 19.552], [4.786, 7.27, 20.035], [0.628, 9.1, 21.703], [8.599, 2.104, 21.896], [1.88, 2.104, 23.289], [3.025, 7.355, 23.718], [0.882, 8.972, 19.629], [5.852, 1.407, 11.466], [8.133, 3.65, 14.368], [2.157, 1.462, 18.471], [0.954, 6.662, 16.11], [0.128, 9.174, 16.152], [5.943, 2.016, 9.756], [7.975, 5.124, 12.953], [8.651, 3.408, 16.188], [7.632, 8.96, 17.978], [3.236, 3.739, 17.471], [7.206, 2.037, 13.835], [3.76, 5.011, 15.373], [2.28, 3.641, 13.717], [4.104, 8.7, 14.373], [10.06, 2.138, 16.014], [7.291, 1.014, 16.797], [4.546, 8.274, 12.233], [5.377, 5.951, 15.597], [7.276, 0.469, 19.589], [10.289, 0.334, 20.039]]}, "structure_after_r2SCAN": {"cell_angstrom": [10.5, 10.5, 29.0], "elements": "O O Si O O O O O O O Si O O O Si Si O O Si Si O O Si Si O O Si O Si Si O Si Si Si Si Si O Si Si O Si O Si O O O O O Si O O O O O O Si O O O O O O O Si O O Si O O O O O O Hf Hf Hf O O O Hf O O O O O Hf O O O Hf Hf Hf O O O Hf O O O O O Hf O O O O O O O Hf O O O O Hf O Hf O O Hf Hf O O O Hf O O O O O Hf O Hf Hf Hf Hf O Hf O O O Hf O Hf O Ga O Ga Ga Ga O O O La O O O La Ga O O Ga O O", "tags": "10100010110100101111011010000011100011111111101011110000100000100001011122112221211122111112122221211212212122121111121221112222222111121112222111111111111111111111", "positions_angstrom": [[8.561, 8.864, 10.145], [10.096, 2.97, 6.204], [1.214, 10.056, 11.35], [10.276, 7.886, 8.327], [8.275, 9.634, 7.684], [0.673, 5.413, 7.446], [7.572, 3.523, 10.451], [6.567, 9.819, 5.539], [0.996, 6.194, 9.807], [5.063, 4.067, 12.847], [7.968, 6.648, 6.553], [6.709, 4.451, 14.75], [10.433, 0.871, 7.749], [6.603, 4.826, 8.545], [9.005, 6.087, 11.95], [10.237, 1.318, 6.194], [0.981, 5.17, 14.608], [1.424, 2.799, 15.8], [6.764, 0.787, 12.628], [1.388, 5.527, 11.188], [8.426, 7.992, 5.697], [1.45, 1.134, 11.731], [6.266, 5.226, 12.976], [3.906, 7.888, 8.103], [2.72, 6.413, 11.556], [9.047, 0.356, 5.57], [1.273, 0.52, 8.58], [5.052, 3.951, 6.723], [8.095, 9.594, 6.071], [8.754, 8.41, 8.636], [6.184, 5.573, 11.294], [3.459, 7.893, 11.203], [0.999, 2.368, 10.723], [2.573, 0.771, 6.04], [4.541, 2.48, 7.174], [5.128, 10.182, 6.204], [2.411, 9.064, 11.778], [1.191, 3.62, 14.367], [8.851, 9.052, 11.72], [8.638, 7.596, 12.422], [7.147, 5.071, 10.103], [5.829, 6.534, 13.841], [4.031, 3.656, 14.012], [1.475, 3.89, 11.06], [0.078, 5.794, 12.134], [2.347, 10.496, 7.475], [7.894, 5.41, 17.602], [4.578, 6.407, 7.954], [8.716, 2.678, 9.57], [9.86, 2.182, 10.625], [8.555, 5.876, 10.389], [7.64, 1.665, 8.903], [7.896, 7.128, 8.122], [5.435, 1.147, 6.886], [3.135, 2.264, 6.378], [9.962, 4.317, 7.166], [7.926, 10.228, 12.264], [4.354, 2.448, 8.781], [2.32, 7.533, 7.864], [6.473, 6.124, 6.196], [8.878, 5.3, 6.443], [1.109, 0.936, 5.359], [3.889, 8.28, 9.672], [0.96, 6.769, 8.34], [9.624, 3.639, 8.613], [4.681, 8.892, 7.089], [5.628, 5.337, 7.347], [1.66, 1.929, 9.3], [3.78, 10.468, 5.28], [10.373, 9.492, 12.037], [10.277, 2.892, 13.866], [1.047, 9.933, 9.734], [6.311, 5.327, 21.41], [7.566, 1.825, 22.992], [9.139, 3.773, 17.87], [8.961, -0.016, 17.69], [9.034, 5.329, 21.597], [6.311, 1.825, 21.409], [6.274, 0.076, 23.366], [3.981, 7.163, 18.039], [6.272, 7.082, 23.366], [2.77, 8.949, 18.06], [10.432, 5.292, 17.764], [2.265, 3.652, 19.123], [1.019, 3.577, 23.358], [10.15, 7.077, 21.884], [1.94, 8.101, 15.238], [10.55, 8.979, 17.73], [5.814, 0.016, 13.718], [6.305, 1.853, 19.33], [5.973, 1.13, 15.426], [7.568, 8.824, 22.992], [4.524, 2.428, 14.953], [3.786, 1.828, 21.606], [6.314, 8.822, 21.408], [10.148, 3.577, 21.884], [1.02, 0.076, 23.359], [10.102, 1.83, 17.793], [9.036, 8.826, 21.598], [7.617, 3.373, 19.092], [10.137, 0.05, 15.7], [4.898, 7.08, 21.896], [10.065, 7.228, 16.012], [8.715, 7.075, 23.414], [3.46, 3.577, 23.418], [10.381, 7.132, 19.638], [6.272, 3.579, 23.367], [5.185, 3.561, 19.774], [8.713, 3.577, 23.41], [2.31, 8.826, 22.991], [10.299, 3.611, 19.728], [1.018, 7.077, 23.359], [5.309, 8.795, 18.046], [4.654, 7.27, 16.114], [6.466, 5.259, 19.209], [4.552, -0.178, 15.956], [1.048, 1.93, 19.284], [1.062, 5.321, 21.402], [7.699, 6.983, 19.519], [2.312, 5.325, 22.99], [7.567, 5.327, 22.991], [2.456, 7.01, 19.615], [5.034, 0.199, 19.767], [5.192, 5.314, 17.627], [10.149, 0.078, 21.886], [3.783, 8.83, 21.606], [3.459, 0.078, 23.421], [3.784, 5.329, 21.604], [1.058, 1.825, 21.404], [8.715, 0.076, 23.413], [4.9, 0.078, 21.897], [5.318, 1.749, 17.547], [9.138, 7.007, 17.908], [4.104, -0.033, 17.878], [6.735, 8.752, 19.339], [4.9, 3.579, 21.894], [2.361, 5.894, 17.341], [1.316, 5.38, 19.252], [5.172, 6.93, 19.739], [1.06, 8.822, 21.404], [9.032, 1.826, 21.597], [2.312, 1.826, 22.99], [3.458, 7.077, 23.419], [1.232, 8.71, 19.328], [5.956, 1.305, 11.338], [8.291, 3.531, 14.222], [2.54, 1.212, 18.195], [1.319, 6.401, 15.838], [0.422, 8.906, 15.826], [5.97, 1.993, 9.67], [8.093, 5.017, 12.871], [8.914, 3.144, 15.956], [8.014, 8.685, 17.675], [3.572, 3.453, 17.2], [7.338, 1.949, 13.691], [3.877, 4.824, 15.148], [2.524, 3.343, 13.464], [4.284, 8.555, 14.219], [10.298, 1.87, 15.655], [7.624, 0.761, 16.513], [4.725, 8.08, 12.1], [5.508, 5.725, 15.56], [7.678, 0.21, 19.285], [10.7, 0.057, 19.764]]}, "run_times": ["melt and quench of 2 cells with the learned potential PET-MAD, 64 runs (164 atoms): 2,254 to 5,695 s each on 4 vCPUs (AMD EPYC, Intel Xeon).", "r²SCAN relaxation, 128 runs (164 atoms): 129 to 1,368 s each on 16 vCPUs (AMD EPYC, Intel Xeon).", "HSE06 single point, 4 runs (164 atoms): 398 to 776 s each on 16 vCPUs (AMD EPYC)."]}